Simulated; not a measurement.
{"formula": "LaRhGeSi", "space_group": "P2_1/m", "property": "relaxed structure and formation energy", "method": {"name": "r²SCAN", "program": "dft", "known_error": "On alloys and other crystals with few anions or none in our tests, it missed measured formation enthalpies by 0.05 eV per atom and volumes by 1.5% on average. Its competing phases and elements may have used one too. Put on one zero, their energies agreed within 0.13 meV per atom in nine of ten, but about one magnetic run in fifty ended in another state."}, "notes": ["A learned potential took the relaxation's first steps, and DFT finished it. No distortion of lower symmetry was looked for, except any that an order of spins or orbitals brings, so the crystal may be unstable against one.", "The hull is built from a list of measured and predicted phases of these elements, in the same method. Most of those were relaxed by a learned potential and then loosely by DFT, which in a few left the potential's cell as it was.", "In our tests the cohesive energies of 22 transition metals missed by 0.4 eV per atom on average, and a compound carries its elements' errors in proportion.", "The states at the Fermi level are averaged over about 0.1 eV.", "The formation energy is relative to double hcp La, fcc Rh, diamond Ge and diamond Si.", "Our list of phases has no other structure of this formula, so none was compared."], "values": {"formation_energy_eV_per_atom": -1.0, "energy_above_hull_meV_per_atom": 0, "cohesive_energy_eV_per_atom": 5.48, "band_gap_eV": 0.0, "states_at_fermi_level_per_eV_per_atom": 0.51, "unenhanced_sommerfeld_coefficient_mJ_per_K2_per_mol_of_atoms": 1.2, "density_g_per_cm3": 7.18, "volume_Å3_per_atom": 19.8, "magnetic_order": "none", "dimensions_of_bonding": 3, "is_polar": false, "nearest_neighbours_Å": {"Rh–Si": 2.35, "Rh–Ge": 2.55, "La–Si": 3.09}, "neighbours": {"La": "3 Si (1 at 3.09 and 2 at 3.21 Å), 6 Ge at 3.20 to 3.43 Å, 5 Rh (3 at 3.40 and 2 at 3.61 Å) and 2 La at 3.94 Å [1 more Si at 3.84 Å]", "Rh": "4 Si (1 at 2.35, 2 at 2.41 and 1 at 2.42 Å), 1 Ge at 2.55 Å, 2 Rh at 3.07 Å and 3 La at 3.40 Å", "Ge": "1 Rh at 2.55 Å, 2 Ge at 2.63 Å and 6 La at 3.20 to 3.43 Å", "Si": "4 Rh (1 at 2.35, 2 at 2.41 and 1 at 2.42 Å), 2 Si at 2.62 Å and 3 La (1 at 3.09 and 2 at 3.21 Å) [1 more La at 3.84 Å]"}, "shortest_distances_of_other_pairs_Å": {"Ge–Si": 3.93}, "lowest_mixture_of_other_formulas": [{"formula": "LaRh2Si2", "space_group": "I4/mmm", "share_of_atoms": 0.476, "formation_energy_eV_per_atom": -1.129, "structure_is_from": "the Materials Project"}, {"formula": "La3Ge5", "space_group": "Fdd2", "share_of_atoms": 0.286, "formation_energy_eV_per_atom": -0.855, "structure_is_from": "the Materials Project"}, {"formula": "LaRhGe3", "space_group": "I4mm", "share_of_atoms": 0.119, "formation_energy_eV_per_atom": -0.799, "structure_is_from": "the Materials Project"}, {"formula": "La2Rh3Si5", "space_group": "Ibam", "share_of_atoms": 0.119, "formation_energy_eV_per_atom": -0.997, "structure_is_from": "the Materials Project"}], "energy_above_that_mixture_meV_per_atom": -4}, "structure": {"cell": {"a": 4.52, "b": 4.197, "c": 8.518, "beta": 101.49}, "sites": [["La", "2e", 0.088, 0.25, 0.1998], ["Rh", "2e", 0.3731, 0.25, 0.6006], ["Ge", "2e", 0.4486, 0.25, 0.9058], ["Si", "2e", 0.8314, 0.25, 0.5098]], "relaxed_in": "r²SCAN", "before_relaxation": {"source": "a guess, made by putting other elements into another crystal's structure, and relaxing or resizing it with learned potentials", "space_group": "P2_1/m", "cell": {"a": 4.496, "b": 4.182, "c": 8.589, "beta": 101.08}, "sites": [["La", "2e", 0.0903, 0.25, 0.2042], ["Rh", "2e", 0.3721, 0.25, 0.6067], ["Ge", "2e", 0.4457, 0.25, 0.9067], ["Si", "2e", 0.8265, 0.25, 0.5075]]}}, "notes_on_the_results": {"notes": ["The relaxed crystal is itself among the listed phases, one built by analogy with a form of LaRuGeSi.", "No lower state came from starting with parallel or opposed spins."]}, "run_times": {"relaxation_and_ground_state": ["The learned potential PET-MAD, first guess at the structure, which DFT may not use (8 atoms): 21 s on 4 vCPUs (AMD EPYC).", "r²SCAN single point, 8 runs (8 atoms): from 14 s (196 k-points, light settings) to 35 s (196 k-points, spin-polarised, light settings) on 4 vCPUs (AMD EPYC), summing to 2.7 min.", "r²SCAN single point, 5 runs: from 10 s (16 atoms, 98 k-points, spin-polarised, light settings) to 14 s (16 atoms, 112 k-points, spin-polarised, light settings) on 16 vCPUs (AMD EPYC), summing to 58 s.", "r²SCAN relaxation (8 atoms, 240 k-points, 6 steps): 18 s on 16 vCPUs (AMD EPYC).", "r²SCAN single point with band energies (8 atoms, 320 k-points, bands at 407 k-points): 17 s on 16 vCPUs (AMD EPYC).", "Together these used 37 vCPU-minutes."]}}